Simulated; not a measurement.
{"material": "amorphous Zr₅₇Mg₄₃ oxide", "nominal_atomic_percent": {"Mg": 16.73, "O": 61.09, "Zr": 22.18}, "how_its_cells_were_made": "The learned potential PET-MAD-S 1.6 cooled 6 melts of about 99 atoms (starting temperature 3500 to 3900 K) at 80 to 740 K/ps, with its pressure corrected to DFT's, to 45% of their starting temperature, and then to 300 K in a few ps. VASP, in r²SCAN+rVV10 without spin, then relaxed each glass's atoms and volume at 0 K. Springs kept the hot anions from pairing. So fast a quench leaves more disorder than a real glass has, and the composition may really crystallise or unmix.", "cell": "Number 6 of 6. One cell's values scatter about the glass's.", "atoms_in_the_cell": {"Mg": 17, "O": 61, "Zr": 22}, "structure": {"method": "A learned potential's quench, last relaxed in r²SCAN+rVV10 by our DFT code.", "cubic_cell_side_angstrom": 10.933, "positions_angstrom": {"Mg": [[10.77, 4.47, 9.39], [2.05, 2.53, 2.75], [9.22, 0.99, 6.57], [8.01, 9.93, 4.49], [5.23, 8.73, 9.39], [3.79, 4.06, 0.73], [4.9, 9.9, 5.85], [10.73, 9.11, 4.87], [2.69, 9.77, 7.42], [2.55, 10.33, 3.88], [8.83, 4.8, 7.2], [2.37, 7.39, 5.63], [5.58, 10.08, 2.75], [10.75, 0.75, 3.63], [0.09, 0.89, 0.12], [5.49, 7.37, 3.81], [1.64, 9.48, 10.33]], "O": [[8.31, 2.98, 0.72], [3.5, 10.11, 2.18], [7.69, 5.63, 0.46], [0.42, 7.81, 6.05], [7.14, 6.53, 2.88], [2.09, 4.63, 2.01], [10.51, 6.67, 2.15], [4.87, 4.98, 2.35], [6.81, 9.98, 9.5], [8.88, 0.66, 0.09], [10.73, 4.53, 0.42], [9.31, 5.36, 5.28], [6.52, 2.54, 2.93], [2.43, 0.78, 7.37], [0.01, 2.35, 9.5], [7.81, 1.4, 5.18], [2.51, 6.7, 7.52], [4.68, 6.01, 5.15], [4.15, 1.33, 9.49], [1.7, 5.66, 4.89], [10.73, 5.32, 7.54], [4.79, 5.04, 8.49], [3.15, 3.35, 4.23], [4.32, 0.65, 4.59], [3.34, 7.31, 3.22], [8.63, 8.62, 0.67], [0.46, 1.81, 1.78], [1.89, 0.55, 10.4], [6.91, 2.2, 8.86], [1.63, 1.14, 4.28], [6.08, 9.1, 4.53], [2.95, 9.27, 5.52], [5.75, 0.43, 1.01], [7.06, 5.48, 7.52], [9.49, 8.22, 8.67], [4.61, 9.68, 7.85], [0.56, 9.82, 3.14], [9.25, 8.38, 3.72], [10.72, 9.86, 0.04], [7.54, 10.48, 2.74], [0.94, 6.22, 9.73], [6.04, 0.5, 6.57], [1.69, 3.22, 6.88], [6.82, 3.86, 5.27], [8.59, 4.45, 2.87], [5.7, 4.03, 0.04], [4.65, 2.86, 6.4], [3.4, 2.23, 1.37], [3.25, 6.29, 0.18], [1.35, 9.01, 8.54], [2.5, 3.85, 9.75], [6.11, 7.11, 10.04], [5.5, 8.29, 1.83], [10.82, 3.56, 3.93], [9.62, 2.99, 6.39], [3.69, 9.29, 10.58], [1.41, 8.09, 1.0], [9.8, 10.71, 5.21], [9.1, 0.45, 8.43], [9.14, 1.79, 3.01], [8.72, 4.26, 9.16]], "Zr": [[2.83, 1.92, 5.69], [5.46, 4.78, 6.52], [1.11, 5.97, 0.84], [3.0, 5.71, 9.12], [2.08, 1.99, 8.95], [9.04, 6.38, 3.61], [6.72, 5.12, 9.58], [10.1, 3.35, 1.89], [3.29, 5.24, 3.64], [6.7, 4.34, 1.84], [0.45, 4.42, 5.81], [8.67, 3.16, 4.57], [3.51, 8.15, 1.37], [0.3, 7.44, 7.98], [5.76, 0.55, 8.5], [8.88, 9.79, 9.7], [8.72, 2.23, 9.6], [3.83, 0.56, 0.51], [10.49, 8.76, 1.77], [5.9, 1.9, 5.02], [7.55, 1.14, 1.66], [7.08, 7.47, 0.89]]}}, "density": {"method": "The volume that VASP's r²SCAN+rVV10 gave after the learned potential's quench.", "known_error": "It was 4% from the measured density (root mean square) in 45 oxide glasses and dense films.", "g_per_cm3": 4.31}, "thermal_conductivity": {"method": "Calculated by the harmonic theory of Allen and Feldman, in r²SCAN+rVV10 without spin, by our plane-wave PAW DFT code. That relaxed the cell's atoms again at its volume, to 0.003 eV/Å, and found its force constants by perturbation theory, at 500 eV and Γ. They were interpolated to 4×4×4 wavevectors, with the long-ranged forces of the Born charges. A mode's diffusivity sums its couplings to the others by the heat flux, and we gave that sum's delta function a Gaussian's standard deviation of 1.2 meV, which is four spacings of the lower half of the modes. The modes have Bose–Einstein statistics, and the structure is frozen at every temperature. Anharmonicity, the long free paths of sound waves, any electrons' heat and a film's interfaces are left out.", "known_error": "It usually reads low, and it failed its check on films. For about 55 bulk oxide glasses at room temperature, it gave a median 0.8 of the measured value, and 0.65 to 1.1 for eight in ten. About a quarter of those were measured as diffusivities, which we multiplied by our own heat capacities. For 19 oxide and nitride films the median was 0.8 too, but that range was 0.5 to 1.6, and it predicted the changes between one laboratory's films no better than assuming none. In–Zn and In–Ga–Zn oxides read 0.45 to 0.75, and no oxide of Hf or Zr could be checked. Other temperatures are nearly unchecked, and the cold values can be much lower still, as Si₃N₄'s was at 100 K.", "at_300_k_w_per_m_k": 0.999, "along_x_y_and_z_at_300_k_w_per_m_k": [1.02, 0.967, 1.01], "by_temperature_w_per_m_k": {"100 K": 0.469, "150 K": 0.677, "200 K": 0.825, "250 K": 0.928, "300 K": 0.999, "400 K": 1.09, "500 K": 1.13, "600 K": 1.16}}, "dielectric_response": {"method": "Perturbation theory in r²SCAN+rVV10 by our DFT code, on a shifted 2×2×2 mesh, with the ions' part from the harmonic modes at Γ. One soft mode can dominate that part in a cell.", "known_error": "These weren't themselves checked against measurements. In 356 oxide cells both constants were a median 2% above those of a method in VASP, whose static constant erred by about 25% against measured oxides. That one was 1.6 to 1.8 times too high for five of nine films with much La or Zr, and only 0.4 to 0.6 of the four highest measured constants, those of Nb₂O₅, SrTa₂O₆, LaLuO₃ and a bismuth borate.", "electronic_dielectric_constant": 3.78, "static_dielectric_constant": 15.3, "mean_born_charges_e": {"Mg": 2.09, "O": -2.32, "Zr": 4.81}}, "notes_on_the_results": {"remarks": ["3 of the 6 melts showed Bragg peaks at first, and ended amorphous only when cooled again, faster."]}, "run_times": ["r²SCAN+rVV10 relaxation, perturbation theory with a field and Allen–Feldman sums in our DFT code (100 atoms): 562 s on 16 vCPUs (AMD EPYC)."]}